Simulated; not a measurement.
{"formula": "BaPd2Si", "space_group": "R-3m", "property": "optical response and colour of a metal", "method": {"name": "r²SCAN", "program": "dft", "known_error": "In our tests on 21 metals, its reflectance near 633 nm missed the measured one by 4 percentage points in the median, but by 19 to 28 in copper, TiN and AuAl₂, and in an earlier test by 38 in VN."}, "notes": ["The spectrum is that of independent particles, without local fields or spin–orbit coupling. The free electrons' damping isn't calculated, but taken as 0.1 eV. The transitions between bands are smeared by 0.1 eV, and their lifetimes, which would smooth peaks and dips, are left out.", "A reflectance is a flat surface's at normal incidence, and the colour is that of its mirror reflection in daylight. They and ε are means over polarisations. The film is free-standing and has that mean ε, and the sunlight is AM1.5G. The sphere is far smaller than the wavelength, and a value for a range is a mean over photon energy.", "The lowest plasmon is taken as the first energy at which ε₁ rises through zero with an ε₂ under 2, or under 5 if that zero is sharp. The strongest peak of energy loss can lie far higher. Over 8 eV ε₁ often grazes zero, so the plasmon can be many eV wide, and another zero could have counted. Its energy hasn't been tested against measurement."], "values": {"unscreened_plasma_energy_of_free_electrons_eV": 5.81, "least_unscreened_plasma_energy_over_polarisations_eV": 1.89, "polarisation_of_plasmon_and_onset": "across c", "lowest_plasmon_eV": 10.71, "interband_onset_eV": null, "reflectance_percent": {"450 nm": 44, "550 nm": 48, "633 nm": 53, "650 nm": 55}, "permittivity_at_633_nm": {"ε1": -2.5, "ε2": 11}, "interband_ε2": {"0.5 eV": 8.4, "0.75 eV": 9.1, "1 eV": 7.4, "1.25 eV": 6.2, "1.5 eV": 8.3, "2 eV": 10, "3 eV": 5.7, "5 eV": 5.5}, "plasmonic_quality_−ε1/ε2_at_633_nm": 0.24, "colour_CIELAB": {"L*": 76, "a*": 0, "b*": 5, "C*": 5}, "sunlight_absorbed_by_an_opaque_piece_percent": 39, "daylight_through_a_10_nm_film_percent": 40, "width_of_hyperbolic_range_eV": 0.88, "absorption_of_a_small_sphere_in_water_um2_per_um3": {"400 to 700 nm": 31, "700 to 1350 nm": 4.7}, "mean_interband_ε2_from_800_to_2500_nm": 7.7}, "structure": {"cell": {"a": 4.286, "c": 17.09}, "sites": [["Ba", "3a", 0, 0, 0], ["Pd", "6c", 0, 0, 0.1973], ["Si", "3b", 0, 0, 0.5]], "relaxed_in": "r²SCAN", "starting_structure": "a calculated one from the Alexandria database"}, "ground_state": {"method": "r²SCAN", "program": "dft", "energy_above_hull_meV_per_atom": 42, "magnetic_order": "none"}, "notes_on_the_results": {"notes": ["The free electrons' plasma energy is 5.81 eV (7.0 across c and 1.9 along c). The plasmon is given for light polarised across c, where the crystal conducts best. That polarisation's ε₁ first rises through zero at 3.86 eV, but with an ε₂ of 4.7 that is too damped to count as a plasmon. With such a loss a zero counts only if its width is under a fifth of its energy, and this one's width is 2.40 eV. The lowest zero that is sharp, or has little loss, is the plasmon at 10.71 eV. By axis, the lowest plasmons are: none under 8 eV (a zero at 3.86 eV is too damped) across c and 7.94 eV (a zero at 0.51 eV is too damped) along c.", "Up to 8 eV, the mean ε₂ of the transitions between bands has local peaks of 11 at 1.9 eV, 6.5 at 4.6 eV and 4.0 at 7.5 eV. For light polarised across c, the ε₂ of the transitions between bands is already over 1 at 0.3 eV, the lowest energy that is looked at, so no onset is given. A clear window, in which it stays under 1 just above the plasmon, is looked for only where the plasmon lies under 5 eV.", "At 633 nm, by axis, ε is −4.9 + 7.5i across c and 2.2 + 17i along c. Depending on the polarisation, it reflects 56% across c and 49% along c, a contrast of 6 points by the unrounded values.", "The absorption of a small sphere of it in water has no strong, clear peak between 0.5 and 5 eV, but rises to 80 μm² per μm³ by 5 eV. The sphere's plasmon needs ε₁ near −3.5 and a small ε₂.", "From 0.58 eV to 1.46 eV the crystal is hyperbolic: ε₁ is negative for one polarisation and positive for another, and in both larger in size than ε₂. The loss matters least at 0.81 eV, where ε is −69 + 21i across c and 12 + 4.9i along c. Its lower end is set by the positive ε₁, and just beyond it ε is 4.0 + 4.1i along c. Its upper end is set by the positive ε₁, and just beyond it ε is 16 + 16i along c.", "The remaining notes are on the crystal's structure and ground state.", "Another structure of this formula, one from OQMD in space group Pnma, lies 38 meV per atom below the crystal."]}, "run_times": {"this_property": ["r²SCAN single point with independent-particle optics (4 atoms, 700 k-points, 175-point k-mesh for the optics, 68 bands, k·p interpolation between the k-points): 32 s on 4 vCPUs (Intel Xeon)."]}}